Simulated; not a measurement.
{"formula": "C12H13O9Rb", "space_group": "P-1", "property": "orbital make-up of the electronic states", "method": {"name": "r²SCAN+rVV10, with Löwdin's projections of the states", "program": "our DFT code", "known_error": "In our tests on 61 crystals, our DFT code and VASP agreed within 0.05 eV on a centre and 1 point on a share nine times in ten, but another choice of orbitals often changes a share by 10 to 60% of itself, and typically moves a centre by 0.1 eV, or by 0.3 for an early metal's d and 0.7 for a metal's p."}, "notes": ["Our DFT code projects the states on free atoms' orbitals, made orthogonal by Löwdin's method, and our own script averages over energy, so counts and shares are approximate.", "A shell's centre is the mean energy of the middle 80% of its filled states, over all its element's atoms, and its marks are the means around their 10% and 90% points. Its count includes its share of the bonds, so a formally empty shell has one too.", "What a shell has below the lowest energy that is counted, as in the 2s bands of N, O and F, is left out, so its count can be short.", "Energies are from the valence-band top, and states are counted down to −12 eV, or −17 for Rb 4p. A shell may have gaps between its marks, so its centre is a mean and needn't be a level. Weight in a distant band can pull a mark far out, and the centre too.", "The shares of the highest filled and the lowest empty state are means over any states that are degenerate with them. Those within 0.3 eV can differ, since a flatter band nearby can outweigh that state.", "The rest of the states lies in shells that aren't named, such as most elements' outer s, or in no orbital, as between the atoms. Most metals' empty p shells aren't projected on, so their neighbours' counts and shares take in part of that weight.", "These states are calculated without spin–orbit coupling, which would split Rb 4p.", "The remaining notes are on the crystal's structure and ground state.", "The gap in r²SCAN+rVV10 is typically 20 to 30% too narrow, by our tests."], "values": {"filled_shells": {"Rb 4p": {"electrons_per_atom": 6.0, "centre_eV": -9.13, "lower_mark_eV": -9.3, "upper_mark_eV": -8.4}, "H 1s": {"electrons_per_atom": 0.6, "centre_eV": -5.92, "lower_mark_eV": -9.8, "upper_mark_eV": -2.1}, "C 2p": {"electrons_per_atom": 2.5, "centre_eV": -4.97, "lower_mark_eV": -9.0, "upper_mark_eV": -1.3}, "O 2p": {"electrons_per_atom": 4.7, "centre_eV": -3.9, "lower_mark_eV": -8.2, "upper_mark_eV": -1.1}}, "shares_within_0.3_eV_of_the_valence_band_top_percent": {"C 2p": 74, "O 2p": 23, "H 1s": 1, "the rest": 2}, "shares_within_0.3_eV_of_the_conduction_band_bottom_percent": {"C 2p": 60, "O 2p": 28, "H 1s": 3, "the rest": 9}, "shares_of_the_highest_filled_state_percent": {"C 2p": 76, "O 2p": 21, "H 1s": 1, "the rest": 2}, "shares_of_the_lowest_empty_state_percent": {"C 2p": 61, "O 2p": 28, "H 1s": 2, "the rest": 9}}, "structure": {"cell": {"a": 8.076, "b": 9.593, "c": 9.591, "alpha": 117.82, "beta": 93.9, "gamma": 100.11}, "sites": [["Rb", "2i", 0.2097, 0.0616, 0.3178], ["H", "2i", 0.0003, 0.435, 0.8111], ["H", "2i", 0.0033, 0.3975, 0.5342], ["H", "2i", 0.0884, 0.8215, 0.4259], ["H", "2i", 0.1575, 0.1378, 0.989], ["H", "2i", 0.1721, 0.6961, 0.035], ["H", "2i", 0.2489, 0.8461, 0.5466], ["H", "2i", 0.2647, 0.6681, 0.3225], ["H", "2i", 0.2763, 0.5329, 0.4896], ["H", "2i", 0.2813, 0.4715, 0.9642], ["H", "2i", 0.3397, 0.0866, 0.7716], ["H", "2i", 0.4196, 0.8125, 0.9961], ["H", "2i", 0.5089, 0.6954, 0.7262], ["H", "2i", 0.4758, 0.4037, 0.074], ["C", "2i", 0.0067, 0.7501, 0.8951], ["C", "2i", 0.114, 0.4691, 0.627], ["C", "2i", 0.118, 0.4958, 0.7938], ["C", "2i", 0.1561, 0.6809, 0.9142], ["C", "2i", 0.2385, 0.2538, 0.753], ["C", "2i", 0.2575, 0.5415, 0.6036], ["C", "2i", 0.2686, 0.4364, 0.8371], ["C", "2i", 0.3091, 0.914, 0.8752], ["C", "2i", 0.3257, 0.7643, 0.8872], ["C", "2i", 0.3937, 0.6365, 0.7487], ["C", "2i", 0.4381, 0.5216, 0.8118], ["C", "2i", 0.4708, 0.5962, 0.3025], ["O", "2i", 0.0418, 0.2462, 0.2258], ["O", "2i", 0.0659, 0.1937, 0.9756], ["O", "2i", 0.1133, 0.1582, 0.6525], ["O", "2i", 0.21, 0.823, 0.4375], ["O", "2i", 0.2709, 0.0242, 0.9972], ["O", "2i", 0.3105, 0.5754, 0.2417], ["O", "2i", 0.3385, 0.9238, 0.7517], ["O", "2i", 0.362, 0.2094, 0.8059], ["O", "2i", 0.4641, 0.3, 0.5611]], "relaxed_in": "r²SCAN+rVV10", "starting_structure": "a measured one from the Crystallography Open Database"}, "ground_state": {"method": "r²SCAN+rVV10", "program": "our DFT code", "energy_above_hull_meV_per_atom": 152, "magnetic_order": "none"}, "notes_on_the_results": {"notes": ["The highest energy at which Rb 4p holds most of the states is −9.04 eV, with no empty range between that and the next filled states."]}, "run_times": {"this_property": ["Our DFT code, r²SCAN+rVV10 single point with density of states (70 atoms, 36 k-points, 7×7×7 k-mesh for the density of states): 3.6 min on 16 vCPUs (AMD EPYC)."]}}